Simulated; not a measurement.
{"formula": "Na3Y3NpS8", "space_group": "R-3m", "property": "refractive index and optical absorption", "method": {"name": "r²SCAN by independent particles, moved to HSE06's gap, without excitons, local fields, phonons or spin–orbit coupling", "program": "dft", "known_error": "We have no test on magnets, and in our tests on 54 other crystals with direct gaps over 1.2 eV, it missed the refractive index measured below the gap by 3% on average."}, "notes": ["In a magnet one shift for all transitions is crude, and those within an ion's own shell, which colour many such crystals, are missing. With Np, spin–orbit coupling could lower the edge by anything from almost nothing to about 1.2 eV, and no value from this spectrum is corrected for that. If p, d or f levels of Np form a band edge, spin–orbit coupling mixes them, which can brighten a weak or forbidden transition, though not one that parity forbids, and can shrink the spread between polarisations. r²SCAN misplaces the f levels of Np, so the transitions from or to them are unreliable.", "Spin–orbit coupling, which is left out, splits a partly filled f shell, and may change the gap and this spectrum markedly.", "The onsets share the error of HSE06's gap. We have no test on such magnets, and in our tests on four magnetic dioxides of actinides HSE06 missed the measured gap by 0.3 eV on average.", "The remaining notes are on the crystal's structure and ground state.", "A partly filled 5f shell has several states in r²SCAN, and a calculation can end in one that is up to 0.1 eV per atom above the lowest, with another gap and another ranking of the magnetic orders.", "The ground state's moments on neptunium are the spins alone, without the orbital moments that spin–orbit coupling brings. The real moments on neptunium, and their order, may be quite different, or they may vanish.", "r²SCAN puts the filled 5f levels of neptunium too high and the empty ones too low, so the real gap may be much wider than r²SCAN's.", "With spin–orbit coupling a gap in r²SCAN is usually too narrow, so it needn't be nearer the real one than the gap without.", "r²SCAN can choose the wrong magnetic order, or give one to a crystal that really has none."], "caution": "Some of these results are doubtful; see the notes after them.", "structure": {"cell": {"a": 7.976, "c": 19.901}, "sites": [["Na", "9d", 0.5, 0, 0.5], ["Y", "9e", 0.5, 0, 0], ["Np", "3a", 0, 0, 0], ["S", "6c", 0, 0, 0.2574], ["S", "18h", 0.164, 0.836, 0.0741]], "relaxed_in": "r²SCAN", "starting_structure": "a calculated one from the Alexandria database"}, "values": {"refractive_index_at_long_wavelengths": 2.14, "electronic_permittivity": 4.58, "refractive_index_at_589_nm": 2.22, "refractive_index_at_589_nm_by_polarisation": {"across c": 2.28, "along c": 2.11}, "birefringence_at_long_wavelengths": 0.146, "birefringence_at_589_nm": 0.174, "abbe_number": 18, "onset_of_direct_absorption_at_1_per_μm_eV": 3.16, "onset_above_band_gap_eV": 0.08, "onset_of_direct_absorption_at_10_per_μm_eV": 3.99, "direct_absorption_at_589_nm_per_μm": 0, "efficiency_of_an_ideal_solar_cell_0.5_μm_thick_by_direct_absorption_percent": 1.5}, "ground_state": {"method": "r²SCAN", "program": "dft", "energy_above_hull_meV_per_atom": 14, "magnetic_order": "antiferromagnetic"}, "notes_on_the_results": {"notes": ["Every transition is moved up by 1.46 eV, which makes the least direct gap 3.08 eV, as in HSE06. That is also its band gap.", "The transition across r²SCAN's least direct gap is forbidden or nearly so: its Kane energy 2|p|²/m is under 0.01 eV. The first transition at that point whose mean Kane energy is 1 eV or more lies 2.21 eV higher.", "Some polarisation reaches 1 per μm at 3.10 eV, but from 3.54 to 3.76 eV none does, and only at 3.85 eV do they all. By axis, it is first reached at 3.13 eV across c and 3.76 eV along c. In between, the strongest absorption falls back to 0.01 per μm, at 3.62 eV.", "Up to 10 eV, the mean ε₂, smoothed by 0.1 eV, has peaks of 2.1 at 4.3 eV, 6.3 at 5.8 eV and 7.7 at 8.4 eV.", "Sunlight (AM1.5G) offers 1.5 mA/cm² above the band gap of 3.08 eV, of which a film 500 nm thick on a mirror, with no reflection at its front, absorbs 0.6. With only the radiative loss of a perfect absorber with that gap, a film's efficiency would be 1.5%.", "The order of its spins splits polarisations that the given structure makes alike, so the spread of the onsets is unsure, and the birefringence may owe something to that order.", "A weaker band lies below the main absorption, and the onset at 1 per μm may be either's."]}, "run_times": {"this_property": ["HSE06 single point with band energies, 2 runs (30 atoms, 12 k-points, bands at 7 k-points, spin-polarised): 12 to 21 min each on 32 vCPUs (Intel Xeon).", "PBEsol+U single point, 2 runs (30 atoms, 6 k-points, spin-polarised): 35 to 67 s each on 4 vCPUs (Intel Xeon).", "PBEsol+U search for the lowest filling of the orbitals (30 atoms, 6 k-points, spin-polarised, light settings): 4.5 min on 4 vCPUs (Intel Xeon).", "r²SCAN single point with independent-particle optics, 2 runs (30 atoms, 60 k-points, spin-polarised): 2.0 min (1 k-point for the optics, 106 empty bands) and 52 min (188 empty bands, k·p interpolation between the k-points) on 16 vCPUs (Intel Xeon).", "Together these used 32 vCPU-hours."]}}